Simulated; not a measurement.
{"formula": "C8H7EuO9S", "space_group": "P-1", "property": "relaxed structure and formation energy", "method": {"name": "r²SCAN+rVV10", "program": "dft", "known_error": "On molecular and organic crystals with hydrogen in our tests, none with a Hubbard U, it put 14 formation energies 0.1 eV per atom below their measured enthalpies, and made volumes 5% too small, on average. Its competing phases and elements may have used any of our builds. Put on one zero, their energies agreed within 0.13 meV per atom in nine of ten, but about one magnetic run in fifty ended in another state."}, "notes": ["DFT took every step of the relaxation. No distortion of lower symmetry was looked for, except any that an order of spins or orbitals brings, so the crystal may be unstable against one.", "The hull is built from a list of measured and predicted phases of these elements, in the same method. Most of those were relaxed by a learned potential and then loosely by DFT, which in a few left the potential's cell as it was.", "The formation energy leaves out zero-point energy, which matters with so much hydrogen.", "An organic compound can lie far above the hull and still keep, since its bonds change only over high barriers.", "The groups are judged by their atoms' distances, and leave out bonds to metals.", "A label such as H1 counts that element's sites, in the structure's order.", "Our list of phases has no other structure of this formula, so none was compared.", "r²SCAN puts Eu's filled 4f levels too high, which narrows the gap of a compound of divalent Eu or closes it, and its volume can be 5% too small. It also binds trivalent Eu too weakly, by about 0.6 eV for each Eu atom beyond its usual error, in our test against measurement.", "Beside the open 4f shell of trivalent Ce, Eu or Yb, the gap in r²SCAN+rVV10 usually opens at the 4f levels, and was 4 to 8 times too narrow in our tests on five oxides.", "r²SCAN+rVV10 can choose the wrong magnetic order, or give one to a crystal that really has none."], "caution": "Some of these results are doubtful; see the notes after them.", "structure": {"cell": {"a": 6.029, "b": 9.377, "c": 10.549, "alpha": 98.93, "beta": 95.7, "gamma": 108.76}, "sites": [["Eu", "2i", 0.1623, 0.1683, 0.3947], ["H", "2i", -0.0136, 0.65, 0.3904], ["H", "2i", 0.1265, 0.4736, 0.3867], ["H", "2i", 0.1658, 0.8646, 0.9778], ["H", "2i", 0.195, 0.8101, 0.4268], ["H", "2i", 0.2043, 0.3227, 0.8548], ["H", "2i", 0.3481, 0.3778, 0.0911], ["H", "2i", 0.3971, 0.521, 0.4053], ["C", "2i", 0.2846, 0.9489, 0.2342], ["C", "2i", 0.3018, 0.8218, 0.0137], ["C", "2i", 0.3414, 0.2812, 0.8916], ["C", "2i", 0.3476, 0.1726, 0.6629], ["C", "2i", 0.3857, 0.8553, 0.1466], ["C", "2i", 0.3959, 0.7366, 0.9298], ["C", "2i", 0.4234, 0.3136, 0.0241], ["C", "2i", 0.4367, 0.1974, 0.8053], ["O", "2i", 0.0717, 0.7369, 0.4607], ["O", "2i", 0.1233, 0.5268, 0.7355], ["O", "2i", 0.148, 0.7928, 0.745], ["O", "2i", 0.1422, 0.0076, 0.1873], ["O", "2i", 0.1747, 0.0548, 0.6059], ["O", "2i", 0.2569, 0.4454, 0.4235], ["O", "2i", 0.3465, 0.9709, 0.3568], ["O", "2i", 0.4371, 0.278, 0.6033], ["O", "2i", 0.4804, 0.7112, 0.6925], ["S", "2i", 0.2787, 0.6881, 0.7624]], "relaxed_in": "r²SCAN+rVV10", "before_relaxation": {"source": "a measured one from the Crystallography Open Database", "space_group": "P-1", "cell": {"a": 6.003, "b": 9.437, "c": 10.474, "alpha": 98.22, "beta": 94.76, "gamma": 107.84}, "sites": [["Eu", "2i", 0.1543, 0.1728, 0.3924], ["H", "2i", 0.022, 0.65, 0.404], ["H", "2i", 0.152, 0.439, 0.344], ["H", "2i", 0.1932, 0.8624, 0.9823], ["H", "2i", 0.204, 0.808, 0.426], ["H", "2i", 0.2165, 0.3125, 0.8559], ["H", "2i", 0.3536, 0.3689, 0.0777], ["H", "2i", 0.397, 0.522, 0.415], ["C", "2i", 0.2911, 0.9594, 0.2341], ["C", "2i", 0.3095, 0.8262, 0.0156], ["C", "2i", 0.3362, 0.2783, 0.8878], ["C", "2i", 0.3423, 0.1675, 0.6596], ["C", "2i", 0.3911, 0.8615, 0.1484], ["C", "2i", 0.4021, 0.7372, 0.9333], ["C", "2i", 0.4187, 0.3128, 0.0207], ["C", "2i", 0.432, 0.193, 0.8028], ["O", "2i", 0.0898, 0.7417, 0.4629], ["O", "2i", 0.1406, 0.5248, 0.7479], ["O", "2i", 0.1421, 0.7815, 0.7476], ["O", "2i", 0.1567, 0.022, 0.1848], ["O", "2i", 0.1651, 0.0545, 0.6085], ["O", "2i", 0.2515, 0.4481, 0.4249], ["O", "2i", 0.347, 0.9804, 0.3577], ["O", "2i", 0.4344, 0.2673, 0.5948], ["O", "2i", 0.4741, 0.7049, 0.6909], ["S", "2i", 0.2805, 0.6825, 0.7676]]}}, "values": {"formation_energy_eV_per_atom": -0.974, "energy_above_hull_meV_per_atom": 137, "cohesive_energy_eV_per_atom": 5.17, "band_gap_eV": 0.62, "gap_is_direct": true, "least_direct_gap_eV": 0.62, "density_g_per_cm3": 2.6, "volume_Å3_per_atom": 10.59, "magnetic_order": "ferromagnetic", "kind_of_order_is_decided_in_this_method": false, "net_moment_μB_per_formula_unit": 6.0, "covalent_groups_of_non_metals_per_formula_unit": {"H2O": 2, "C8H3O7S": 1}, "dimensions_of_bonding": 2, "is_polar": false, "nearest_neighbours_Å": {"H–O": 0.97, "H–C": 1.08, "C–O": 1.26, "C–C": 1.38, "O–S": 1.46, "Eu–O": 2.4}, "neighbours": {"Eu": "9 O at 2.40 to 2.62 Å", "H1, H2, H4 and H7": "1 O at 0.97 to 0.98 Å, facing 1 O at 1.80 to 1.88 Å (O–H···O 150 to 168°)", "H3, H5 and H6": "1 C at 1.08 Å", "C1 and C4": "2 O at 1.26 to 1.28 Å (120 to 121° apart) and 1 C at 1.48 to 1.50 Å", "C2, C3 and C7": "1 H at 1.08 Å and 2 C at 1.38 to 1.40 Å (C–C–C 119 to 120°)", "C5 and C8": "3 C at 1.39 to 1.50 Å", "C6": "2 C at 1.38 and 1.39 Å (121° apart) and 1 S at 1.77 Å", "O1 and O6": "2 H at 0.97 to 0.98 Å (104 to 108° apart) and 1 Eu at 2.43 to 2.44 Å", "O2": "1 S at 1.47 Å", "O3 and O9": "1 S at 1.46 Å and 1 Eu at 2.42 to 2.43 Å", "O4, O7 and O8": "1 C at 1.26 to 1.28 Å and 1 Eu at 2.42 to 2.47 Å", "O5": "1 C at 1.26 Å and 2 Eu at 2.40 and 2.62 Å", "S": "3 O (2 at 1.46 and 1 at 1.47 Å) and 1 C at 1.77 Å"}, "shortest_distances_of_other_pairs_Å": {"Eu–C": 2.79}, "lowest_mixture_of_other_formulas": [{"formula": "Eu2(SO4)3·8H2O", "space_group": "C2/c", "share_of_atoms": 0.526, "formation_energy_eV_per_atom": -1.539}, {"formula": "C", "share_of_atoms": 0.288}, {"formula": "H2O", "space_group": "R-3", "share_of_atoms": 0.096, "formation_energy_eV_per_atom": -1.067, "structure_is_from": "the Materials Project"}, {"formula": "Eu2(CO3)3", "space_group": "C2", "share_of_atoms": 0.09, "formation_energy_eV_per_atom": -2.217, "structure_is_by_analogy": true}], "energy_above_that_mixture_meV_per_atom": 137}, "measured": ["Measured at an unlisted temperature: a = 6.003 Å, b = 9.437 Å, c = 10.474 Å, α = 98.22°, β = 94.76° and γ = 107.84° (Xiao et al., CrystEngComm, 2010; COD 7238230). The relaxed volume is 0.6% smaller. In the measured cell, the relaxed fractional coordinates put every atom but H within 0.17 Å of its measured place, and every H within 0.58 Å. A measured place of H is often rough, above all where it was found with X-rays, which hardly see H and put it too near the atom that it is bonded to."], "notes_on_the_results": {"notes": ["The lowest orders that were compared lie within 1 meV per magnetic atom of each other, so in this method the crystal would order only below about 10 K, if at all, unless other pairs of spins couple more strongly.", "Through its 9 O, Eu shares an edge with 1 Eu, and corners with 2 S. Through its 3 O, S shares corners with 2 Eu. That count leaves out C.", "The strongest bonds, judged by their lengths, form layers, and the shortest contact between those is H–O at 1.84 Å. Between atoms other than H it is O–O at 2.73 Å.", "Started from a learned potential's guess instead, DFT ends with 38 of the 52 atoms over 0.15 Å from the places that are given, by up to 1.16 Å for O, in a cell that is strained by up to 9%. That is 52 meV lower for all 52 atoms together, though on another k-mesh.", "The formation energy is relative to distorted bcc Eu (antiferromagnetic in r²SCAN+rVV10), H₂ molecules, graphite, O₂ molecules and orthorhombic S₈.", "Its Eu has a moment of about 6 μB, which marks it as trivalent, or nearly so. The real trivalent ion has no moment in its ground state, since its orbital moment, which is left out here, cancels its spin. r²SCAN+rVV10 also puts its one empty majority-spin 4f level at or just above the Fermi level, which closes any real gap or makes it far too narrow.", "The magnetic order is undecided, since the lowest states are too close to rank with confidence.", "The gap depends on the order: in r²SCAN+rVV10 and on the same k-points, another state, with opposed spins and no net moment, has a gap that is 0.06 eV wider.", "The band gap is direct, at a point near k = (0.27, −0.63, 0.39). Both edges of the gap belong to the majority spin. The conduction bands are as low at the zone-boundary point k = (0.5, −0.5, 0), to within 0.01 eV. Here k is in the reciprocal axes of the conventional cell."]}, "run_times": {"relaxation_and_ground_state": ["The learned potential PET-OMat, first guess at the structure, which DFT may not use (52 atoms): 39 s on 4 vCPUs (AMD EPYC).", "r²SCAN+rVV10 single point, 41 runs (spin-polarised): from 23 s (52 atoms, 16 k-points) to 81 s (52 atoms, 96 k-points) on 16 vCPUs (AMD EPYC), summing to 30 min.", "r²SCAN+rVV10 relaxation, 8 runs (spin-polarised): from 40 s (52 atoms, 16 k-points, 8 steps) to 2.3 min (52 atoms, 72 k-points, 2 steps) on 16 vCPUs (AMD EPYC), summing to 12 min.", "r²SCAN+rVV10 single point with band energies, 2 runs (52 atoms, 72 k-points, spin-polarised): 93 s (bands at 31 k-points) and 2.7 min (bands at 173 k-points) on 16 vCPUs (AMD EPYC).", "Together these used 12 vCPU-hours."]}}